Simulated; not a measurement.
{"formula": "Hg2GeSe4", "space_group": "I-4", "property": "orbital make-up of the electronic states", "method": {"name": "r²SCAN+rVV10, with Löwdin's projections of the states", "program": "our DFT code", "known_error": "In our tests on 61 crystals, our DFT code and VASP agreed within 0.05 eV on a centre and 1 point on a share nine times in ten, but another choice of orbitals often changes a share by 10 to 60% of itself, and typically moves a centre by 0.1 eV, or by 0.3 for an early metal's d and 0.7 for a metal's p."}, "notes": ["Our DFT code projects the states on free atoms' orbitals, made orthogonal by Löwdin's method, and our own script averages over energy, so counts and shares are approximate.", "A shell's centre is the mean energy of the middle 80% of its filled states, over all its element's atoms, and its marks are the means around their 10% and 90% points. Its count includes its share of the bonds, so a formally empty shell has one too.", "Energies are from the valence-band top, and states are counted down to −17 eV. A shell may have gaps between its marks, so its centre is a mean and needn't be a level. Weight in a distant band can pull a mark far out, and the centre too.", "The shares of the highest filled and the lowest empty state are means over any states that are degenerate with them. Those within 0.3 eV can differ, since a flatter band nearby can outweigh that state.", "These states are calculated without spin–orbit coupling, which would split Hg 5d and Se 4p.", "The remaining notes are on the crystal's structure and ground state.", "Without spin–orbit coupling, a narrow gap in r²SCAN+rVV10 of a compound of Sb, Te, Hg or Tl can be too wide as well as too narrow.", "With spin–orbit coupling a gap in r²SCAN+rVV10 is usually too narrow, so it needn't be nearer the real one than the gap without."], "caution": "Some of these results are doubtful; see the notes after them.", "values": {"filled_shells": {"Hg 5d": {"electrons_per_atom": 10.0, "centre_eV": -6.46, "lower_mark_eV": -6.8, "upper_mark_eV": -5.4}, "Ge 4s": {"electrons_per_atom": 1.3, "centre_eV": -9.64, "lower_mark_eV": -14.1, "upper_mark_eV": -6.0}, "Ge 4p": {"electrons_per_atom": 2.3, "centre_eV": null, "lower_mark_eV": null, "upper_mark_eV": -2.2}, "Se 4p": {"electrons_per_atom": 4.6, "centre_eV": -2.42, "lower_mark_eV": -6.1, "upper_mark_eV": -0.5}}, "shares_within_0.3_eV_of_the_valence_band_top_percent": {"Se 4p": 90, "Hg 5d": 5, "Ge 4p": 1, "the rest": 4}, "shares_within_0.3_eV_of_the_conduction_band_bottom_percent": {"Se 4p": 42, "Ge 4s": 11, "Hg 5d": 1, "the rest": 45}, "shares_of_the_highest_filled_state_percent": {"Se 4p": 91, "Hg 5d": 5, "Ge 4p": 1, "the rest": 3}, "shares_of_the_lowest_empty_state_percent": {"Se 4p": 36, "Ge 4s": 12, "Hg 5d": 1, "the rest": 51}}, "structure": {"cell": {"a": 5.723, "c": 11.285}, "sites": [["Hg", "2a", 0, 0, 0], ["Hg", "2c", 0, 0.5, 0.25], ["Ge", "2b", 0, 0, 0.5], ["Se", "8g", 0.1909, 0.2611, 0.632]], "relaxed_in": "r²SCAN+rVV10", "starting_structure": "a measured one from the Crystallography Open Database"}, "ground_state": {"method": "r²SCAN+rVV10", "program": "our DFT code", "energy_above_hull_meV_per_atom": 0, "magnetic_order": "none"}, "notes_on_the_results": {"notes": ["Part of Ge 4p lies far down, among the s bands, which pull its lower mark down to −13.0 eV, and can pull its centre too, which comes out at −5.60 eV, so neither is given as a value.", "At the conduction-band bottom the band is so light that few k-points lie near it, so the shares within 0.3 eV of it may be off by 10 points.", "The rest of the states lies in shells that aren't named, such as most elements' outer s, or in no orbital, as between the atoms. At the conduction-band bottom it is so large that the named shells are a poor description. Most metals' empty p shells aren't projected on, so their neighbours' counts and shares take in part of that weight.", "The remaining notes are on the crystal's structure and ground state.", "An estimate puts this formula's other structure higher. It rests on a stored DFT result in our DFT code's r²SCAN, shifted by a fit to the scale of our DFT code's r²SCAN+rVV10. Only the shift depends on a structure that a learned potential relaxed."]}, "run_times": {"this_property": ["Our DFT code, r²SCAN+rVV10 single point with density of states (7 atoms, 6×6×6 k-mesh, 11×11×11 k-mesh for the density of states): 18 s on 16 vCPUs (AMD EPYC)."]}}